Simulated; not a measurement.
{"formula": "Co2CrAl", "space_group": "P4/mmm", "property": "magnetic ordering temperature, exchange couplings and magnons", "method": {"name": "r²SCAN linear response, with a classical Monte Carlo", "program": "The DFT code and UppASD 6.0.2"}, "notes": ["The spins are turned slightly, with all the electrons free to relax, and the energy is mapped on E = −Σ J e·e over pairs of unit vectors, so a positive J favours parallel spins.", "The Curie–Weiss temperature is much rougher than an ordering temperature, and can have the wrong sign where couplings compete.", "A coupling's neighbours are the number of such pairs that an atom of its first site has, on average.", "The remaining notes are on the crystal's structure and ground state.", "r²SCAN puts the magnetic metals Cr, Fe and Co too low in energy beside many of their compounds, so one that has been made can seem unstable, most of all where that element is among its competing phases.", "r²SCAN can give a metal moments that are too large, or that the real one lacks, and can choose the wrong order."], "caution": "Some of these results are doubtful; see the notes after them.", "structure": {"cell": {"a": 2.837, "c": 5.672}, "sites": [["Co", "2g", 0, 0, 0.241], ["Cr", "1c", 0.5, 0.5, 0], ["Al", "1d", 0.5, 0.5, 0.5]], "relaxed_in": "r²SCAN", "starting_structure": "a calculated one from the Alexandria database"}, "values": {"curie_temperature_K": 332, "mean_field_temperature_K": 496, "curie_weiss_temperature_K": 449, "model_keeps_the_order": true, "magnon_bandwidth_meV": 585, "spin_wave_stiffness_meV_Å2": 279, "exchange_stiffness_pJ_per_m": 7.8, "mean_spins_with_what_they_induce_μB": {"Co": 0.86, "Cr": 1.46}, "chief_couplings": [{"pair": "Co–Cr", "distance_Å": 2.43, "neighbours": 4, "J_meV": 17.1}, {"pair": "Co–Co", "distance_Å": 2.73, "neighbours": 1, "J_meV": -6.7}, {"pair": "Co–Co", "distance_Å": 2.84, "neighbours": 4, "J_meV": 6.5}, {"pair": "Co–Co", "distance_Å": 2.94, "neighbours": 1, "J_meV": 55.9}, {"pair": "Co–Co", "distance_Å": 3.94, "neighbours": 4, "J_meV": 1.8}, {"pair": "Co–Co", "distance_Å": 4.01, "neighbours": 4, "J_meV": -2.6}, {"pair": "Co–Co", "distance_Å": 4.08, "neighbours": 4, "J_meV": -5.9}, {"pair": "Co–Co", "distance_Å": 5.67, "neighbours": 6, "J_meV": 2.4}, {"pair": "Cr–Cr", "distance_Å": 2.84, "neighbours": 4, "J_meV": 3.3}, {"pair": "Cr–Cr", "distance_Å": 5.67, "neighbours": 4, "J_meV": -4.3}, {"pair": "Cr–Cr", "distance_Å": 5.67, "neighbours": 2, "J_meV": -0.4}]}, "measured": ["Measured on Co2CrAl (L2_1, Fm-3m): Curie temperature 334 K (polycrystal, annealed 1200 K, 24 h)."], "ground_state": {"method": "r²SCAN", "program": "dft", "energy_above_hull_meV_per_atom": 96, "magnetic_order": "ferromagnetic"}, "notes_on_the_results": {"notes": ["In this calculation it is a metal. The moment on Al (0.10 μB) counts as induced, and not as a spin. Induced moments are by Hirshfeld's partitioning.", "All of one atom's couplings add up to: Co +128, Cr +130 meV. The model fades them out between 12 and 24 Å, and each sum is of the faded ones, though the chief couplings are given whole.", "In the model this order is stable against every small turn, so no spiral, canting or other order lies lower.", "Pairs with the small moments of Co carry 94% of the couplings. Such moments change their size as they turn, which the model leaves out, so the temperatures are rough. Couplings that oppose this order cancel 34% of those that favour it. The Monte Carlo's figure is sensitive to errors in that share.", "The magnons are from linear spin-wave theory without anisotropy. Their stiffness is the geometric mean of three principal values that run from 240 to 380 meV Å². The higher magnons would be broadened by the electrons' spin flips.", "The response is on a k-mesh of 1,728 points, with a smearing of 0.1 eV.", "A metal's distant couplings converge slowly. In our test on 142 metals of up to 16 atoms, by the force theorem, a k-mesh 1.5 times as fine, with the couplings faded out by 36 Å, changed the mean-field temperature by a median 1%. It changed those stiffnesses and magnon speeds that we would give as values by a median 3%, and one in ten by over 14%, and it reversed the order's stability against small turns in 9 of the metals.", "The remaining notes are on the crystal's structure and ground state.", "The crystal's relaxation moved far from the starting structure.", "Another structure of this formula, one from the Materials Project in space group Fm-3m, lies 22 meV per atom below the crystal."]}, "run_times": {"this_property": ["r²SCAN single point (4 atoms, 294 k-points, spin-polarised, light settings): 6 s on 4 vCPUs (Intel Xeon).", "r²SCAN single point with exchange couplings (4 atoms, 1,728 k-points, spin-polarised): 4.4 min on 4 vCPUs (Intel Xeon).", "UppASD, classical Heisenberg Monte Carlo temperature scan with the model's ground state and spin waves (3 spins and 5,658 couplings per cell, supercells of some thousands of spins): 15 min on 4 vCPUs (AMD EPYC).", "Together these used 76 vCPU-minutes."]}}